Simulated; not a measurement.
{"property": "migration barrier, by several methods", "host": "Sc2O3", "host_structure": "bixbyite", "defect": "interstitial Mg", "charge": 2, "unpaired_electrons": 0, "definition": "The highest point of the lowest path that was found on which the guest can travel without end in at least one direction, counted from the defect's lowest form (a form is a relaxed local minimum), at a fixed charge and spin. As for diffusion in equilibrium, the path needn't pass through that form, though a guest that starts there has to get out of it first. The guest may take a host atom's site while that atom stays beside it (within 3.3 Å for the lowest form, unless the path has a lower one, and about 4.7 Å on the way, or 0.3 Å more in the larger cell). It leaves out the energy to form the defect, and any trapping at others. That path is r²SCAN's, for travel in all three dimensions. Only this charge was tried. It needn't be the stable one at a given Fermi level.", "in_every_method": "The structures are r²SCAN's, in fixed supercells on the host's r²SCAN lattice, and the other methods' values are at those. A method shares the doubts of those that it builds on. There is no zero-point, thermal or spin–orbit term, and the two functionals have no added dispersion term. The values are for supercells with no spin polarisation, and a state with opposite moments on two parts of the defect can be lower. A charged cell has a uniform background, and no correction, which would nearly cancel in a barrier.", "check_against_measurements": "The only measured barriers of interstitials in oxides were of H, Li and He in TiO₂, SnO₂ and In₂O₃. The methods agreed far better with each other than with those. The search can miss a lower form or path, which no later method would mend, and a measured barrier can include trapping or be along a harder direction.", "methods": [{"method": "r²SCAN", "program": "dft", "how": "Plane-wave PAW DFT, on the host's r²SCAN lattice, with the supercell fixed and all atoms free. Forms were relaxed from many starts and joined by climbing-image elastic bands, in r²SCAN at 420 eV, in 80 sites with one mean-value k-point. The search then went on from its low forms and hops in 320 sites with the Γ point. In all it took 98 relaxations and 46 bands in r²SCAN. r²SCAN's barrier is from single points on the deciding structures, at 520 eV with one mean-value k-point. Those runs were made earlier, and aren't among the times below.", "known_error": "It missed 5 measured barriers in oxides by 0.42 eV on average (at worst 1.16 too low).", "doubts": ["Some of these results are doubtful; see the notes after them."], "barrier_eV": 1.61, "notes_on_the_results": {"doubts": ["1 of the search's elastic bands or relaxations gave no result, which could hide a lower path."]}}, {"method": "HSE06", "program": "dft", "how": "r²SCAN's value, plus the change from r²SCAN to HSE06 in self-consistent single points, in 80 sites at 520 eV with one mean-value k-point.", "known_error": "It missed 5 measured barriers in oxides by 0.44 eV on average (at worst 1.17 too low).", "barrier_eV": 1.54}, {"method": "RPA+ on r²SCAN's orbitals", "program": "dft", "how": "r²SCAN's value, plus the change from r²SCAN to exact exchange with random-phase correlation and a local short-range correction, evaluated once on r²SCAN's orbitals. That is for the whole cell of 80 sites at 500 eV, without the cores' correlation, at the one k-point (½, ½, 0).", "known_error": "It missed 5 measured barriers in oxides by 0.47 eV on average (at worst 1.16 too low). Another k-point moved its change by up to 0.24 eV in a test with a small gap, and by 0.03 or less in four others.", "barrier_eV": 1.63, "each_run_with_its_scf": ["16.9 minutes on 32 vCPUs, with 20 GiB", "14.1 minutes on 32 vCPUs, with 20 GiB"]}, {"method": "RPA+ on HSE06's orbitals", "program": "dft", "how": "HSE06's value, plus the change from HSE06 to exact exchange with random-phase correlation and a local short-range correction, evaluated once on HSE06's orbitals. That is for the whole cell of 80 sites at 500 eV, without the cores' correlation, at the one k-point (½, ½, 0).", "known_error": "It missed 5 measured barriers in oxides by 0.47 eV on average (at worst 1.16 too low). Other k-points moved its change by up to 0.05 eV in five hops in Si and Ge.", "barrier_eV": 1.63, "each_run_with_its_scf": ["18.9 minutes on 32 vCPUs, with 22 GiB", "18.8 minutes on 32 vCPUs, with 22 GiB"]}, {"method": "CCSD(T) embedded in RPA+", "program": "dft", "how": "The value in RPA+ on HSE06's orbitals, plus the change when coupled cluster with singles, doubles and perturbative triples replaces it for 56 electrons on and around 1 Mg and 6 O, in the same cell and at the same k-point. It keeps about 8 to 11 virtual natural orbitals for each occupied one, with an MP2 correction for more. The rest of the crystal stays in RPA+.", "known_error": "It missed 5 measured barriers in oxides by 0.46 eV on average (at worst 1.13 too low). A larger region or more virtual orbitals moved it by up to 0.03 eV in five simple closed-shell hops.", "barrier_eV": 1.62, "each_run_with_its_scf_and_rpa": ["47.0 minutes on 32 vCPUs, with 39 GiB", "43.0 minutes on 32 vCPUs, with 40 GiB"]}], "warnings_in_those_runs": {"correlation_precision": "With these settings, the correlated method runs partly below double precision."}, "structures": {"about": "r²SCAN's places in the smaller cell, in Å, of the atoms near the change, at the minimum and then at the saddle, where like atoms are paired by nearness. The saddle needn't lie beside the minimum, so the arrows needn't show a single hop, and an atom's periodic image may be nearer to the guest than the place that is shown. A star marks CCSD(T)'s region.", "unit_cell_ang": [[9.835, 0.0, 0.0], [0.0, 9.835, 0.0], [0.0, 0.0, 9.835]], "supercell_ang": [[0.0, 9.835, 0.0], [9.835, 0.0, 0.0], [0.0, 0.0, -9.835]], "atoms": ["Mg* 0.00 0.00 0.00 → -0.66 0.70 -0.64", "O* -0.09 2.06 0.04 → -0.17 2.25 0.16", "O* -2.13 0.24 0.07 → -2.27 0.27 0.13", "O* -0.04 -0.09 -2.06 → -0.02 -0.15 -2.16", "O* 2.06 -0.04 0.09 → 2.11 0.02 0.06", "O* -0.07 -2.13 -0.23 → -0.09 -2.27 -0.31", "O* 0.24 -0.07 2.13 → 0.27 -0.03 2.28", "Sc -1.71 -1.36 -1.36 → -1.68 -1.52 -1.35", "Sc 1.48 1.47 -1.47 → 1.65 1.41 -1.45", "Sc -1.36 1.36 1.72 → -1.29 1.31 1.84", "Sc 1.36 -1.71 1.36 → 1.23 -1.56 1.22", "O 0.28 2.57 -2.67 → 0.31 2.51 -2.59", "Sc -1.24 1.23 -3.33 → -1.23 1.22 -3.42", "O -2.39 2.60 -2.15 → -2.35 2.53 -2.11", "O -2.75 -0.09 -2.63 → -2.70 -0.13 -2.60", "Sc -0.88 3.71 -1.23 → -0.88 3.76 -1.22", "Sc -3.68 1.23 -1.23 → -3.74 1.20 -1.24"]}, "run_times": ["r²SCAN single point, in the DFT code, 2 runs (81 atoms): 10 to 12 s each on 16 vCPUs (AMD EPYC).", "HSE06 single point, in the DFT code, 2 runs (81 atoms): 40 to 55 s each on 16 vCPUs (AMD EPYC).", "RPA+ single point on r²SCAN's orbitals, in the DFT code, 2 runs (81 atoms): 848 to 1,019 s each on 32 vCPUs (AMD EPYC).", "RPA+ single point on HSE06's orbitals, in the DFT code, 2 runs (81 atoms): 1,129 to 1,136 s each on 32 vCPUs (AMD EPYC).", "CCSD(T) within RPA+ single point on HSE06's orbitals, in the DFT code, 2 runs (81 atoms): 2,583 to 2,822 s each on 32 vCPUs (AMD EPYC)."]}